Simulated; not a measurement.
{"formula": "Y6Bi2AsTe3", "space_group": "C2/m", "property": "optical response and colour of a metal", "method": {"name": "r²SCAN+rVV10", "program": "dft", "known_error": "In our tests on 21 metals, its reflectance near 633 nm missed the measured one by 4 percentage points in the median, but by 19 to 28 in copper, TiN and AuAl₂, and in an earlier test by 38 in VN."}, "notes": ["The spectrum is that of independent particles, without local fields or spin–orbit coupling. The free electrons' damping isn't calculated, but taken as 0.1 eV. The transitions between bands are smeared by 0.1 eV, and their lifetimes, which would smooth peaks and dips, are left out.", "A reflectance is a flat surface's at normal incidence, and the colour is that of its mirror reflection in daylight. They and ε are means over polarisations. The film is free-standing and has that mean ε, and the sunlight is AM1.5G. The sphere is far smaller than the wavelength, and a value for a range is a mean over photon energy.", "The lowest plasmon is taken as the first energy at which ε₁ rises through zero with an ε₂ under 2, or under 5 if that zero is sharp. The strongest peak of energy loss can lie far higher. Over 8 eV ε₁ often grazes zero, so the plasmon can be many eV wide, and another zero could have counted. Its energy hasn't been tested against measurement."], "values": {"unscreened_plasma_energy_of_free_electrons_eV": 2.73, "least_unscreened_plasma_energy_over_polarisations_eV": 2.35, "polarisation_of_plasmon_and_onset": "in the direction in which the crystal conducts best", "lowest_plasmon_eV": 15.59, "interband_onset_eV": null, "reflectance_percent": {"450 nm": 33, "550 nm": 30, "633 nm": 27, "650 nm": 26}, "permittivity_at_633_nm": {"ε1": 6.9, "ε2": 5.3}, "interband_ε2": {"0.5 eV": 38, "0.75 eV": 25, "1 eV": 8.7, "1.25 eV": 3.9, "1.5 eV": 3.2, "2 eV": 5.4, "3 eV": 8.2, "5 eV": 10}, "colour_CIELAB": {"L*": 62, "a*": -3, "b*": -4, "C*": 5}, "sunlight_absorbed_by_an_opaque_piece_percent": 61, "daylight_through_a_10_nm_film_percent": 50, "width_of_hyperbolic_range_eV": 0.0, "absorption_of_a_small_sphere_in_water_um2_per_um3": {"400 to 700 nm": 11, "700 to 1350 nm": 14}, "mean_interband_ε2_from_800_to_2500_nm": 13}, "structure": {"cell": {"a": 19.005, "b": 4.32, "c": 8.717, "beta": 103.19}, "sites": [["Y", "4i", 0.1523, 0, 0.0772], ["Y", "4i", 0.1649, 0, 0.5814], ["Y", "4i", 0.4992, 0, 0.221], ["Bi", "4i", 0.333, 0, 0.6666], ["As", "2a", 0, 0, 0], ["Te", "2c", 0, 0, 0.5], ["Te", "4i", 0.3293, 0, 0.1635]], "relaxed_in": "r²SCAN+rVV10", "starting_structure": "a calculated one from the Alexandria database"}, "ground_state": {"method": "r²SCAN+rVV10", "program": "dft", "energy_above_hull_meV_per_atom": 18, "magnetic_order": "none"}, "notes_on_the_results": {"notes": ["The free electrons' plasma energy is 2.73 eV (3.2 along b, 2.6 at 22° from a and 2.3 at 35° from c). The plasmon is given for light polarised in the direction in which the crystal conducts best. That polarisation's ε₁ first rises through zero at 1.37 eV, but with an ε₂ of 2.8 that is too damped to count as a plasmon. With such a loss a zero counts only if its width is under a fifth of its energy, and this one's width is 0.31 eV. The lowest zero that is sharp, or has little loss, is the plasmon at 15.59 eV.", "Up to 8 eV, the mean ε₂ of the transitions between bands has a local peak of 11 at 4.6 eV. For light polarised in the direction in which the crystal conducts best, the ε₂ of the transitions between bands is already over 1 at 0.3 eV, the lowest energy that is looked at, so no onset is given. A clear window, in which it stays under 1 just above the plasmon, is looked for only where the plasmon lies under 5 eV.", "At 633 nm, depending on the polarisation, the reflectance runs from 25 to 29%, a contrast of 3 points by the unrounded values.", "Between 0.5 and 5 eV, a small sphere of it in water absorbs with its most prominent peak at 1.22 eV, where its cross-section for each volume is 32 μm² per μm³ and ε is −3.3 + 2.7i for the polarisation that absorbs most. By 5 eV that cross-section has risen further, to 43. The sphere's plasmon needs ε₁ near −3.5 and a small ε₂.", "From 5.23 eV to 5.80 eV, ε₁ is negative for one polarisation and positive for another, and that is the widest of several such stretches. But to count as hyperbolic it has to be larger in size than ε₂ in both, and no such range is 0.05 eV wide. Within that stretch it comes nearest at 5.60 eV, where ε is −1.4 + 8.8i at 48° from c and 0.47 + 8.2i at 35° from a."]}, "run_times": {"this_property": ["r²SCAN+rVV10 single point with independent-particle optics (12 atoms, 200 k-points, 100-point k-mesh for the optics, 206 bands, k·p interpolation between the k-points): 70 s on 16 vCPUs (AMD EPYC)."]}}